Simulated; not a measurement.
{"formula": "CdGaSbS", "space_group": "R3m", "property": "point defect", "of": {"defect": "Sb vacancy"}, "method": {"name": "HSE06 supercell at one k-point, with the atoms held where r²SCAN+rVV10 left them after a search in PBEsol, and corrected for its size", "program": "VASP 6.6.1, with our DFT code for the band gap and the permittivities, and pydefect 0.10.1 for the correction", "known_error": "Seven anion vacancies' levels were 0.5 eV from measured ones on average."}, "notes": ["Charges from +3 to −1 were calculated, in a supercell of 48 atoms whose images lie 11.2 Å apart. There, at one mean-value k-point, away from Γ, VASP relaxed 13 defect structures with PBEsol, and then, with r²SCAN+rVV10, the best at each charge that the defect held. A relaxation stops, often at its first step in the second functional, once it is predicted to gain under 4 meV more in the first or 8 meV in the second, and that gain is counted. One that runs out of steps may have up to 50 meV left. The size correction (after Kumagai and Oba) uses a static permittivity of 11.7 to 12.4 by axis.", "Only the nearest neighbours are listed, so longer bonds may be left out.", "The remaining notes are on the crystal's structure and ground state.", "Without spin–orbit coupling, a narrow gap in r²SCAN+rVV10 of a compound of Sb, Te, Hg or Tl can be too wide as well as too narrow.", "With spin–orbit coupling a gap in r²SCAN+rVV10 is usually too narrow, so it needn't be nearer the real one than the gap without."], "caution": "Some of these results are doubtful; see the notes after them.", "values": {"host_band_gap_eV": 0.91, "stable_charges": [1, -1], "further_charges_may_be_stable": true, "transition_levels": [{"charges": "+1/-1", "above_valence_band_eV": 0.43, "below_conduction_band_eV": 0.48}]}, "structure": {"cell": {"a": 4.239, "c": 20.65}, "sites": [["Cd", "3a", 0, 0, 0], ["Ga", "3a", 0, 0, 0.489], ["Sb", "3a", 0, 0, 0.8655], ["S", "3a", 0, 0, 0.3762]], "relaxed_in": "r²SCAN+rVV10", "starting_structure": "a calculated one, made by putting other elements into a structure from the Materials Project or the Crystallography Open Database and relaxing it with the learned potential PET-OMat"}, "ground_state": {"method": "r²SCAN+rVV10", "program": "our DFT code", "energy_above_hull_meV_per_atom": 14, "magnetic_order": "none"}, "repeats": [{"of": "the study of a defect in HSE06", "report": ["Our DFT code repeated one HSE06 run for each charge that counts, on the structure that was picked from VASP's runs, with its own PAW files. Counting from the valence-band top, it has (+1/−1) at 0.39 eV (0.43 eV). VASP's values are in brackets. The gap, the step from the supercell's k-point to the true valence-band top and the permittivity weren't repeated. Our DFT code's orbitals weren't examined, so VASP's runs decide which states count."], "run_times": {"this_calculation": ["Our DFT code, HSE06 single point, 5 runs (1 k-point): from 37 s (48 atoms) to 91 s (47 atoms, charged cell) on 16 vCPUs, summing to 6.2 min.", "pydefect, finite-size charge corrections, 3 runs: 2 s each on 4 vCPUs (Intel Xeon), summing to 6 s.", "Our DFT code, r²SCAN+rVV10 single point with band energies (4 atoms, 196 k-points, bands at 26 k-points): 11 s on 4 vCPUs (Intel Xeon).", "Together these used 1.7 vCPU-hours."]}}], "notes_on_the_results": {"notes": ["VASP then ran HSE06 on four of the defect's structures and on the perfect cell, with the atoms held. Those are the states that were stable in r²SCAN or might become so, and the hybrid hasn't tested any other charge. The valence-band top is the perfect cell's highest level, moved by r²SCAN's step from its k-point to the true top, and the gap of 0.9 eV is HSE06's by our DFT code. These values leave out spin–orbit coupling, which narrows the ground state's gap by 0.20 eV.", "As the Fermi level rises through the gap, the defect's charge goes from +1 to −1. (+1/−1) lies 0.43 eV above the valence-band top and 0.48 eV below the conduction-band bottom. It takes more than one electron at once (negative U), and there the charge 0 lies 0.17 eV higher.", "Counting from the valence-band top, the study from r²SCAN+rVV10's energies, in the same gap, has (+1/−1) at 0.24 eV.", "At a charge of +1, its 3 nearest Ga (at first 2.60 Å away) move by up to 0.5 Å outwards and 0.6 Å inwards, and its nearest Cd (at first 2.78 Å away) moves about 0.75 Å outwards. At a charge of −1, one Ga atom nearby moves 1.2 Å towards the site, and then has 1 S at 2.44 Å, 2 Ga at 2.66 Å and 2 Sb at 2.97 Å.", "The study in r²SCAN has these doubts, which the hybrid hasn't tested. With the Fermi level at the valence-band top, S on Sb's site and a distant vacancy of S together cost 0.7 eV less, so there this vacancy may turn into such a pair."]}, "run_times": {"this_property": ["Our DFT code, r²SCAN single point, 2 runs (4 atoms): 6 s (108 k-points) and 8 s (392 k-points) on 4 vCPUs (AMD EPYC).", "Our DFT code, r²SCAN single point with band energies, 4 runs (4 atoms): from 5 s (196 k-points, bands at 4 k-points) to 13 s (242 k-points, bands at 150 k-points) on 4 vCPUs (AMD EPYC), summing to 32 s.", "Our DFT code, HSE06 single point with band energies (4 atoms, 196 k-points, bands at 1 k-point): 36 s on 16 vCPUs (AMD EPYC).", "Our DFT code, r²SCAN DFPT Γ-point phonons, permittivity and Born charges with their ground state (4 atoms, 392 k-points, further k-points of its own for the field's response): 1.7 min on 4 vCPUs (AMD EPYC).", "pydefect, finite-size charge corrections, 16 runs: 2 to 4 s each on 4 vCPUs, summing to 44 s.", "Its runs, timed or not, include those on the perfect crystal, and the semilocal search for the defect's structures."]}}